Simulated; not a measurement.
{"formula": "Ni3S4", "space_group": "Fd-3m", "property": "an error bar on a formation energy", "method": {"name": "BEEF-vdW's ensemble, starting from the crystal as relaxed in r²SCAN", "program": "VASP 6.6.1", "settings": {"compare": "elements"}, "run_in": "BEEF-vdW", "as_run": ["Energies in BEEF-vdW, by VASP. Each spread is one standard deviation over its ensemble of functionals, with the structures and densities held.", "The crystal was relaxed again in BEEF-vdW, from its ground state's magnetic order, and its volume grew by 3.4% and it lost its moments."], "by_quantity": ["formation energy: BEEF-vdW, with its ensemble's spread"], "in_general": "The crystal, its elements and competing phases are relaxed in BEEF-vdW, which has an ensemble of variants (Wellendorff et al., 2012). All variants are GGAs with the same dispersion, so their spread misses shared errors. Of our 124 nonmagnetic compounds, 65% had a measured enthalpy within one spread. BEEF-vdW's formation enthalpies averaged 0.18 eV per atom too shallow for insulators, 0.12 for carbides, nitrides and borides, and about right for intermetallics. VASP gives the energies, their parts, forces and stresses, and ASE makes the ensemble's members from the parts. Our own scripts step the structures to their minima, take differences between phases, and work out the members' spread and shares.", "caveats": ["The ground state's runs didn't search the filling of the open d or f shell, so a state of lower energy, perhaps with a gap, may have been missed."]}, "notes": ["Energies in BEEF-vdW, by VASP. Each spread is one standard deviation over its ensemble of functionals, with the structures and densities held.", "It wasn't set against any competing phase.", "All the ensemble's functionals are GGAs, so its spread leaves out what a U or exact exchange would do to d or f electrons with moments. Our 124 test compounds had no moments."], "structure": {"origin_choice": 2, "cell": {"a": 9.42}, "sites": [["Ni", "8a", 0.125, 0.125, 0.125], ["Ni", "16d", 0.5, 0.5, 0.5], ["S", "32e", 0.2582, 0.2582, 0.2582]], "relaxed_in": "r²SCAN", "starting_structure": "a measured one from the Crystallography Open Database"}, "values": {"formation_energy_in_BEEF-vdW_in_eV_per_atom": -0.334, "spread_of_the_formation_energy_over_BEEF-vdW's_ensemble_in_eV_per_atom": 0.108}, "notes_on_the_results": {"notes": ["The crystal was relaxed again in BEEF-vdW, from its ground state's magnetic order, and its volume grew by 3.4% and it lost its moments.", "Formation energy: −0.334 eV per atom, with a spread of 0.108, from ferromagnetic fcc Ni (space group Fm-3m) and orthorhombic S₈ (space group Fddd)."], "on_the_method": {"uncertainty_of_the_calculation": {"formation energy": "0.11 eV per atom"}}}, "run_times": {"this_calculation": ["VASP, BEEF-vdW single point, 4 runs (14 atoms): from 74 s (3×3×3 k-mesh, spin-polarised, light settings) to 4.5 min (6×6×6 k-mesh, spin-polarised) on 16 vCPUs, summing to 11 min.", "The learned potential PET-OMat, finite-difference Hessian to precondition DFT's relaxation (14 atoms): 10 s on 4 vCPUs (AMD EPYC).", "VASP, BEEF-vdW relaxation (14 atoms, 5×5×5 k-mesh, 4 steps): 3.1 min on 16 vCPUs (Intel Xeon).", "VASP, BEEF-vdW single point with its error ensemble, 2 runs: 40 s (1 atom, 21×21×21 k-mesh, spin-polarised) and 1.7 min (14 atoms, 6×6×6 k-mesh) on 16 vCPUs.", "VASP, BEEF-vdW single point with its error ensemble (32 atoms, 32 k-points): 2.8 min on 32 vCPUs (AMD EPYC).", "Together these used 5.9 vCPU-hours."]}}